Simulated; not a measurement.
{"formula": "BiRhO3", "space_group": "C2/m", "property": "effective masses", "method": {"name": "r²SCAN without spin–orbit coupling or phonons, as the bare bands' conductivity masses, averaged over each edge's carriers at 300 K", "program": "The DFT code and BoltzTraP2 26.3.1", "known_error": "We have no test on the edges of a gap that may lie between d levels, whose masses depend strongly on the functional."}, "notes": ["A carrier's mass is the harmonic mean over directions.", "The distance to the next band is the least at one k-point, among the states within 0.1 eV of the edge.", "Spin–orbit coupling on its heavy atoms can change the masses markedly.", "Coordinates of k are in the reciprocal axes of the conventional cell."], "caution": "Some of these results are doubtful; see the notes after them.", "values": {"electron_mass_mₑ": 0.58, "electron_masses_by_direction_mₑ": {"along b": 0.24, "at 6° from the normal to the bc plane": 1.3, "at 6° from c": 4.7}, "electron_density_of_states_mass_mₑ": 1.7, "effective_density_of_conduction_states_at_300_K_per_cm3": 5.4e+19, "conduction_bottom_at": "near k = (0.85, 0, −0.3)", "distance_to_the_next_conduction_band_eV": 0.06, "hole_mass_mₑ": 1.2, "hole_masses_by_direction_mₑ": {"at 2° from c": 0.63, "along b": 1.2, "at 2° from the normal to the bc plane": 13}, "hole_density_of_states_mass_mₑ": 3.8, "effective_density_of_valence_states_at_300_K_per_cm3": 1.9e+20, "valence_top_at": "zone-boundary point k = (0.5, 0.5, −0.5)", "distance_to_the_next_valence_band_eV": 0.41}, "structure": {"cell": {"a": 10.125, "b": 4.041, "c": 6.602, "beta": 102.3}, "sites": [["Bi", "4i", 0.1123, 0, 0.3421], ["Rh", "4i", 0.3644, 0, 0.0849], ["O", "4i", 0.1583, 0, 0.9792], ["O", "4i", 0.3221, 0, 0.3766], ["O", "4i", 0.4259, 0, 0.8163]], "relaxed_in": "r²SCAN", "starting_structure": "a calculated one from the Alexandria database"}, "ground_state": {"method": "r²SCAN", "program": "dft", "energy_above_hull_meV_per_atom": 42, "magnetic_order": "none"}, "notes_on_the_results": {"notes": ["HSE06 puts the conduction bottom at zone-boundary point k = (1, 0, −0.5), so the electrons' masses may differ from these.", "HSE06 puts the valence top near k = (0.77, 0.46, −0.51), so the holes' masses may differ from these.", "The gap of these bands, 0.47 eV, is well under HSE06's with spin–orbit coupling, 1.54, but HSE06 can overstate the gaps of such compounds, so either may be the nearer.", "The remaining notes are on the crystal's structure and ground state.", "Another structure of this formula, one built by analogy with a form of CaRhO₃, in space group Cmcm, lies 42 meV per atom below the crystal.", "Another structure of this formula, one from the Materials Project in space group Pnma, lies 17 meV per atom below the crystal.", "In r²SCAN, a gap as narrow as this crystal's is often half the real one, or less."]}, "run_times": {"this_property": ["r²SCAN single point with band energies, 5 runs (10 atoms, 192 k-points): from 7 s (bands at 116 k-points) to 19 s (bands at 288 k-points) on 16 vCPUs, summing to 55 s.", "r²SCAN single point with band energies (10 atoms, 192 k-points, bands at 1 k-point): 13 s on 4 vCPUs (Intel Xeon).", "BoltzTraP2, band interpolation and Boltzmann transport (10 atoms, 3 bands, 615 irreducible k-points): 10 s on 4 vCPUs (AMD EPYC).", "Together these used 16 vCPU-minutes."]}}